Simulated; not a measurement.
{"formula": "Sr4ZrTi3O12", "space_group": "P4/mmm", "property": "elastic stiffness", "method": {"name": "r²SCAN, from the stresses under small strains with the atoms relaxed, at 0 K", "program": "dft", "known_error": "In our tests of r²SCAN on semiconductors and insulators without moments, the bulk modulus was typically 6% from the measured one (167 crystals), and the shear modulus 4%, mostly too high (57)."}, "notes": ["The remaining notes are on the crystal's structure and ground state.", "The gap in r²SCAN is typically 20 to 30% too narrow, by our tests."], "caution": "Some of these results are doubtful; see the notes after them.", "values": {"bulk_modulus_GPa": null, "shear_modulus_GPa": null, "young_modulus_GPa": null, "poisson_ratio": null, "elastically_stable": null, "elastic_constants_GPa": null, "density_g_per_cm3": 5.14}, "structure": {"cell": {"a": 3.984, "c": 15.821}, "sites": [["Sr", "2g", 0, 0, 0.1355], ["Sr", "2g", 0, 0, 0.3783], ["Zr", "1c", 0.5, 0.5, 0], ["Ti", "1d", 0.5, 0.5, 0.5], ["Ti", "2h", 0.5, 0.5, 0.2552], ["O", "2e", 0, 0.5, 0.5], ["O", "2f", 0, 0.5, 0], ["O", "2h", 0.5, 0.5, 0.134], ["O", "2h", 0.5, 0.5, 0.3779], ["O", "4i", 0, 0.5, 0.2555]], "relaxed_in": "r²SCAN", "starting_structure": "a calculated one from the Materials Project"}, "ground_state": {"method": "r²SCAN", "program": "dft", "energy_above_hull_meV_per_atom": 34, "magnetic_order": "none"}, "notes_on_the_results": {"notes": ["Two cells with opposite strains lie on average 0.90 meV per atom lower than they would if their stress were linear in the strain, so the stresses give no reliable elastic constants. That happens where the structure is a shallow saddle at 0 K, so that a small strain of either sign tips its atoms off their places.", "A linear fit to the stresses all the same gives, in GPa, C₁₁ = 341, C₁₂ = 88.4, C₁₃ = 96.8, C₃₃ = 351, C₄₄ = 102, C₆₆ = 107 (atoms relaxed under strains of about 1%, x along a and y in the plane of a and b). Hill's mean of those gives a bulk modulus of 177 GPa and a shear modulus of 112 GPa. These numbers may be far off, and don't count as results.", "The remaining notes are on the crystal's structure and ground state.", "Another structure of this formula, one from the Materials Project in space group Pmmm, lies 8 meV per atom below the crystal."]}, "run_times": {"this_property": ["r²SCAN relaxation in a fixed cell for the elastic constants, 5 runs (20 atoms, 72 k-points): from 14 s (4 steps) to 29 s (10 steps) on 16 vCPUs (AMD EPYC), summing to 1.7 min."]}}